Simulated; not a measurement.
{"formula": "SrYAuTeSe2", "space_group": "Cmcm", "property": "spin–orbit splittings at the band edges", "method": {"name": "r²SCAN with spin–orbit coupling", "program": "dft", "known_error": "In our tests on 11 semiconductors with no atom heavier than tellurium, r²SCAN's split-off energies were typically 5% under the measured ones (in Carrier and Wei, arXiv:cond-mat/0403409), while its gaps are usually too narrow, and its spin splittings have had only one test against measurement (Sakano et al., arXiv:1205.3005)."}, "notes": ["The bands, and so the gap, were made self-consistent with spin–orbit coupling, with no atom moved.", "The crystal has an inversion, which with time reversal keeps every level twofold, so no band's spins are split.", "Coordinates of k are in the reciprocal axes of the conventional cell.", "The remaining notes are on the crystal's structure and ground state.", "Without spin–orbit coupling, a narrow gap in r²SCAN+rVV10 of a compound of Sb, Te, Hg or Tl can be too wide as well as too narrow."], "structure": {"cell": {"a": 4.162, "b": 14.205, "c": 11.111}, "sites": [["Sr", "4c", 0, 0.2188, 0.25], ["Y", "4a", 0, 0, 0], ["Au", "4c", 0, 0.5288, 0.25], ["Te", "4c", 0, 0.8999, 0.25], ["Se", "8f", 0, 0.3648, 0.559]], "relaxed_in": "r²SCAN+rVV10", "starting_structure": "a calculated one from the Open Quantum Materials Database"}, "values": {"r²SCAN_gap_without_the_coupling_eV": 1.2, "r²SCAN_gap_with_the_coupling_eV": 1.14, "valence_top_at": "zone-boundary point k = (0, 1, 0)", "conduction_bottom_at": "near k = (0, 0.67, 0)", "valence_spin_splitting_meV": 0, "valence_spin_splitting_coefficient_α_eV_Å": 0, "conduction_spin_splitting_meV": 0, "conduction_spin_splitting_coefficient_α_eV_Å": 0}, "ground_state": {"method": "r²SCAN+rVV10", "program": "dft", "energy_above_hull_meV_per_atom": 110, "magnetic_order": "none"}, "notes_on_the_results": {"notes": ["Without the coupling, neither edge is a threefold level that lies clear of the other bands, so no split-off energy is given."]}, "run_times": {"this_property": ["r²SCAN single point, 2 runs (12 atoms): 11 s (40 k-points) and 17 s (108 k-points) on 4 vCPUs (AMD EPYC).", "r²SCAN single point with band energies (12 atoms, 40 k-points, bands at 53 k-points): 10 s on 16 vCPUs (AMD EPYC).", "r²SCAN single point with band energies, 2 runs (12 atoms, 40 k-points): 14 s (bands at 8 k-points) and 15 s (bands at 11 k-points) on 4 vCPUs (AMD EPYC).", "r²SCAN+SOC single point with band energies (12 atoms, 40 k-points, with a search for the band edges over many further k-points): 21 s on 16 vCPUs (AMD EPYC).", "Together these used 12 vCPU-minutes."]}}